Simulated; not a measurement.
{"formula": "PbTcO4I", "space_group": "C2/m", "property": "electric field gradients and quadrupole couplings", "method": {"name": "r²SCAN+rVV10", "program": "dft", "known_error": "In our tests on 74 crystals, 83 quadrupole couplings of various elements lay typically 10% from the measured ones, and within 25% four times in five, though small ones can be far off."}, "notes": ["The gradients are for atoms at rest. Vzz is the tensor's principal value of largest size. A coupling is the size of eQVzz/h, for the isotope's tabulated quadrupole moment Q (Stone, IAEA, INDC(NDS)-0833, 2021). A site's number counts its element's sites in the structure's order.", "Spin–orbit coupling is left out, which can move the gradients at and beside Pb and I. In our tests it moved some heavy elements' by next to nothing, and Bi's in Bi₂Se₃ by over half.", "We haven't compared a gradient at Pb with measurement, so the known error doesn't cover it.", "The remaining notes are on the crystal's structure and ground state.", "The gap in r²SCAN+rVV10 is typically 20 to 30% too narrow, by our tests."], "caution": "Some of these results are doubtful; see the notes after them.", "structure": {"cell": {"a": 11.31, "b": 7.705, "c": 7.585, "beta": 107.33}, "sites": [["Pb", "4i", 0.2165, 0, 0.1386], ["Tc", "4i", 0.3651, 0, 0.7468], ["O", "4i", 0.2975, 0, 0.5131], ["O", "4i", 0.4784, 0, 0.2073], ["O", "8j", 0.1804, 0.3204, 0.1531], ["I", "4i", 0.0235, 0, 0.7499]], "relaxed_in": "r²SCAN+rVV10", "starting_structure": "a calculated one from the Alexandria database"}, "values": {"sites": {"Pb": {"Vzz_1e21_V_per_m2": 20.4, "asymmetry": 0.82}, "Tc": {"Vzz_1e21_V_per_m2": 1.57, "asymmetry": 0.58, "isotope": "99Tc", "quadrupole_coupling_size_MHz": 4.91, "highest_NQR_line_MHz": 0.795}, "O1": {"Vzz_1e21_V_per_m2": 3.99, "asymmetry": 0.41, "isotope": "17O", "quadrupole_coupling_size_MHz": 2.47, "highest_NQR_line_MHz": 0.717}, "O2": {"Vzz_1e21_V_per_m2": 3.49, "asymmetry": 0.49, "isotope": "17O", "quadrupole_coupling_size_MHz": 2.16, "highest_NQR_line_MHz": 0.621}, "O3": {"Vzz_1e21_V_per_m2": 4.71, "asymmetry": 0.53, "isotope": "17O", "quadrupole_coupling_size_MHz": 2.92, "highest_NQR_line_MHz": 0.834}, "I": {"Vzz_1e21_V_per_m2": -23.5, "asymmetry": 0.73, "Vzz_axis": "along b", "isotope": "127I", "quadrupole_coupling_size_MHz": 392, "highest_NQR_line_MHz": 108}}}, "ground_state": {"method": "r²SCAN+rVV10", "program": "dft", "energy_above_hull_meV_per_atom": 44, "magnetic_order": "none"}, "notes_on_the_results": {"notes": ["By Löwdin's projections, I's p orbital along the axis of Vzz holds 1.91 electrons, and the two across it 1.69 each on average. These counts move charge from anions to cations, so they compare only between sites with like neighbours, and to about 0.03 electron. In our tests such counts followed large changes of a gradient, but not always those of about 10%.", "Where the asymmetry is near 1, Vzz's sign and axis say little.", "The remaining notes are on the crystal's structure and ground state.", "The crystal's strongest bonds, judged by their lengths, formed layers before its relaxation, and now form a three-dimensional network."]}, "run_times": {"this_property": ["r²SCAN+rVV10 single point with electric field gradients (14 atoms, 144 k-points): 7 s on 16 vCPUs (AMD EPYC).", "r²SCAN+rVV10 single point (14 atoms, 144 k-points): 8 s on 16 vCPUs (AMD EPYC).", "Together these used 4.0 vCPU-minutes."]}}